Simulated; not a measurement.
{"formula": "C13H13NOS", "space_group": "Pc", "property": "refractive index and optical absorption", "method": {"name": "r²SCAN+rVV10 by independent particles, moved to HSE06's gap, without excitons, local fields, phonons or spin–orbit coupling", "program": "dft", "known_error": "In our tests on three crystals of molecules or rare-gas atoms the refractive index was 6 to 9% too high, partly because their relaxed cells are denser than the measured ones."}, "notes": ["Local fields, which are strong in a molecule or a molecular ion, would lower the index most along its bonds, and can halve the birefringence, though they hardly changed a carbonate's.", "The onsets rest on HSE06's gap, which is too narrow in such crystals, and leave out excitons, which lower a real edge and so take back much of that error, or reverse it. In our two tests, that gap lay 0.3 and 0.4 eV above the measured edge of absorption.", "The remaining notes are on the crystal's structure and ground state.", "In a crystal of molecules, the gap in r²SCAN+rVV10 was typically 35 to 45% narrower than by G₀W₀ in our tests."], "values": {"refractive_index_at_long_wavelengths": 1.82, "electronic_permittivity": 3.33, "refractive_index_at_589_nm": 1.88, "refractive_index_at_589_nm_by_polarisation": {"at 12° from c": 1.7, "along b": 1.82, "at 28° from a": 2.09}, "birefringence_at_long_wavelengths": 0.348, "birefringence_at_589_nm": 0.397, "abbe_number": 21, "onset_of_direct_absorption_at_1_per_μm_eV": 4.42, "onset_above_band_gap_eV": 0.09, "onset_of_direct_absorption_at_10_per_μm_eV": 4.63, "direct_absorption_at_589_nm_per_μm": 0, "efficiency_of_an_ideal_solar_cell_0.5_μm_thick_by_direct_absorption_percent": 0.0}, "structure": {"cell": {"a": 13.674, "b": 5.119, "c": 8.066, "beta": 106.2}, "sites": [["C", "2a", 0, 0.03, 0], ["C", "2a", 0.0038, 0.4126, 0.8306], ["C", "2a", 0.1026, 0.0599, 0.0842], ["C", "2a", 0.1067, 0.4437, 0.9135], ["C", "2a", 0.1568, 0.2673, 0.0407], ["C", "2a", 0.4378, 0.1964, 0.5996], ["C", "2a", 0.4874, 0.4152, 0.559], ["C", "2a", 0.4893, 0.0295, 0.732], ["C", "2a", 0.5879, 0.4641, 0.6502], ["C", "2a", 0.5896, 0.0798, 0.8223], ["C", "2a", 0.6401, 0.2976, 0.7822], ["C", "2a", 0.8384, 0.1685, 0.7846], ["C", "2a", 0.9493, 0.2037, 0.8717], ["H", "2a", 0.1406, 0.0794, 0.6827], ["H", "2a", 0.148, 0.392, 0.3813], ["H", "2a", 0.2828, 0.2513, 0.2481], ["H", "2a", 0.2902, 0.466, 0.0968], ["H", "2a", 0.3149, -0.0173, 0.5471], ["H", "2a", 0.4477, 0.4534, 0.9564], ["H", "2a", 0.4516, 0.1414, 0.2634], ["H", "2a", 0.6264, 0.3655, 0.1197], ["H", "2a", 0.6289, 0.0516, 0.4251], ["H", "2a", 0.8151, 0.035, 0.2886], ["H", "2a", 0.8178, 0.2361, 0.651], ["H", "2a", 0.9588, 0.134, 0.5326], ["H", "2a", 0.9658, 0.4471, 0.2326], ["O", "2a", 0.3392, 0.1523, 0.5085], ["N", "2a", 0.2629, 0.2886, 0.1189], ["S", "2a", 0.767, 0.3671, 0.9015]], "relaxed_in": "r²SCAN+rVV10", "starting_structure": "a measured one from the Crystallography Open Database"}, "ground_state": {"method": "r²SCAN+rVV10", "program": "dft", "energy_above_hull_meV_per_atom": 157, "magnetic_order": "none"}, "notes_on_the_results": {"notes": ["Every transition is moved up by 0.87 eV, which makes the least direct gap 4.33 eV, as in HSE06. That is also its band gap.", "The transition across r²SCAN+rVV10's least direct gap, at Γ, is weak: its Kane energy 2|p|²/m is 0.09 eV, as a mean over polarisations. The first transition at that point whose mean Kane energy is 1 eV or more lies 0.44 eV higher.", "Some polarisation reaches 1 per μm at 4.34 eV, and at 4.53 eV all of them do, a spread of 0.18 eV. The first polarisation lies along b and the last at 27° from c, 90° apart.", "Up to 11 eV, the mean ε₂, smoothed by 0.1 eV, has peaks of 4.2 at 5.3 eV, 6.7 at 6.2 eV and 1.2 at 7.9 eV."]}, "run_times": {"this_property": ["HSE06 single point with band energies (58 atoms, 12 k-points, bands at 8 k-points): 55 s on 16 vCPUs (Intel Xeon).", "r²SCAN+rVV10 single point with independent-particle optics (58 atoms, 36 k-points, 18-point k-mesh for the optics, 217 bands, k·p interpolation between the k-points): 62 s on 16 vCPUs (Intel Xeon).", "r²SCAN+rVV10 single point with independent-particle optics (58 atoms, 36 k-points, 1 k-point for the optics, 80 empty bands): 57 s on 16 vCPUs (Intel Xeon).", "Together these used 46 vCPU-minutes."]}}